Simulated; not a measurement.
{"material": "amorphous Ge₃₈Sb₂₆Se₃₆", "family": "infrared chalcogenide glasses", "design": {"base": "Ge", "second": "Sb", "second_percent": 26, "third": "Se", "third_percent": 36, "fourth": null, "fourth_percent": 0}, "nominal_atomic_percent": {"Ge": 38.0, "Sb": 26.0, "Se": 36.0}, "method": "A learned potential (a NEP) cooled 6 melts of about 100 atoms (starting temperature 1200 K) at 0.7 K/ps, under 0.3 GPa, and another, PET-MAD, annealed them. r²SCAN+rVV10 then relaxed each glass's atoms and volume at 0 K. The melts were cooled under a load, which was chosen to bring six trial glasses near their measured densities. So fast a quench leaves more disorder than a real glass has, and the composition may really crystallise or unmix. The cells were relaxed in r²SCAN+rVV10 at one k-point, without spin, first by VASP and then more tightly by our DFT code, which moved a cell's atoms by up to 0.11 Å. The density, the neighbours, the spectrum and HSE06's levels are our DFT code's, of the cells as it left them. The moduli, the formation energy and any dielectric constant are VASP's, of the cells as VASP had left them. A cell counts as relaxed if no force is over 0.15 eV/Å. A learned potential proposes how the ions follow a strain or a field, and directions in which it slides are pinned. That can leave one cell's modulus a fifth too high. The moduli are Voigt's averages, an upper bound. Neighbours are counted within 0.4 Å of the sum of their covalent radii but not across four-membered rings, and their means are over the atoms. The mean bond length averages each kind of bond's median. The formation energy is from the elements' crystals and molecules, whose runs had their own cutoff and k-meshes, with no correction. The electrons' responses are plain r²SCAN's. The spectrum is our DFT code's, of independent electrons on a 2×2×2 mesh, with the empty bands raised by HSE06's shift. Tauc's line is fitted where α is 100,000 to 400,000 per cm. The index is at 1550 nm, from that spectrum alone. The index leaves out the defects' absorption, below the Tauc gap or under 0.25 eV in r²SCAN. A nearly gapless cell's index can be a fifth from the others'. The gap between a cell's HSE06 levels is left out where its gap at Γ in r²SCAN+rVV10 is under 0.25 eV, as such a cell may have a lower state with spin. In plain r²SCAN the mean gap of the cells whose HSE06 gaps are given is 0.34 eV at Γ, but 0.14 eV on the spectrum's mesh, so a gap at Γ can overstate a cell's band gap.", "check_against_measurements": {"summary": "Against measurements on chalcogenide films and glasses, this method's mean error, and its root-mean-square error in a change, were: density 3% low and 4% (32 cases, and 1 with no value); Young's modulus 14% low and 20% (32 cases); index 7% high and 11% (18 cases); dielectric constant κ 4% high and 24% (8 cases, and 2 with no value); Tauc gap 22% low and 29% (27 cases). Over amorphous materials of all sorts, they were 1% high and 2% for 50 bond lengths, and 1% high and 13% for 53 coordination numbers. Between like materials the Tauc gap did no better than predicting no change. There were too few cases to judge dielectric constant κ. No formation energy or thermal conductivity was compared. The check didn't have our DFT code's relaxation, spectra and levels, so the errors with those are untested.", "properties": {"density": {"bar": "met", "least_change_taken_as_resolved": "10%"}, "Young's modulus": {"bar": "missed, with an error in a change of 20%, against a bar of 13% and 44% for predicting no change", "least_change_taken_as_resolved": "22%"}, "refractive index": {"bar": "missed, with an error in a change of 11%, against a bar of 3.5% and 22% for predicting no change", "least_change_taken_as_resolved": "13%"}, "mean bond length": {"bar": "missed, with an error in a change of 2.7% among films, against a bar of 2% and 22% for predicting no change", "least_change_taken_as_resolved": "4%"}, "mean coordination number": {"bar": "missed, with an error in a change of 13% (15% among films), against a bar of 10% and 69% for predicting no change", "least_change_taken_as_resolved": "17%"}}, "failed": {"Tauc gap, between like materials": "an error in a change of 29%, against a bar of 9% and 24% for predicting no change"}}, "density_g_per_cm3": {"mean": 5.196, "standard_error": 0.039, "cells": 6}, "youngs_modulus_gpa": null, "refractive_index": {"mean": 4.308, "standard_error": 0.114, "cells": 6}, "tauc_gap_ev": {"mean": 0.458, "standard_error": 0.065, "cells": 6}, "mean_coordination": {"mean": 3.087, "standard_error": 0.01, "cells": 6}, "mean_bond_length_angstrom": {"mean": 2.576, "standard_error": 0.003, "cells": 6}, "formation_energy_ev_per_atom": {"mean": -0.035, "standard_error": 0.003, "cells": 6}, "reuss_lower_bound_on_youngs_modulus_gpa": null, "neighbours": {"Ge": {"Ge": {"number": 1.219, "median_distance_angstrom": 2.494}, "Sb": {"number": 0.873, "median_distance_angstrom": 2.708}, "Se": {"number": 1.711, "median_distance_angstrom": 2.428}}, "Sb": {"Ge": {"number": 1.276, "median_distance_angstrom": 2.708}, "Sb": {"number": 1.359, "median_distance_angstrom": 2.912}, "Se": {"number": 0.59, "median_distance_angstrom": 2.652}}, "Se": {"Ge": {"number": 1.806, "median_distance_angstrom": 2.428}, "Sb": {"number": 0.426, "median_distance_angstrom": 2.652}}}, "spectrum": {"note": "Near and below the gap it includes the defect states that so fast a quench leaves. There one cell's transition can dominate, and so coarse a mesh can exaggerate it. Points that those lowest transitions dominate are left out.", "photon_energy_ev": [1.0, 1.5, 2.0, 2.5, 3.0, 3.5], "epsilon_2": [7.361, 10.003, 12.21, 13.442, 14.148, 14.251]}, "each_cells_hse06_gap_between_levels_at_gamma_ev": [0.716, 0.452, 0.481, null, 0.375, 0.516], "hse06_shift_of_the_spectrum_ev": 0.254, "each_cells_refractive_index": [4.218, 4.489, 4.26, 4.744, 3.962, 4.156], "notes_on_the_results": {"why_null": "Values of youngs_modulus_gpa and reuss_lower_bound_on_youngs_modulus_gpa that aren't known to be sound are left out.", "remarks": ["Cell 1 gave no response to a field. As VASP had left it, its gap in r²SCAN is under 0.25 eV on the spectrum's finer mesh, which is too narrow for a finite field, and its response is left out.", "Cell 2 gave no response to a field. As VASP had left it, its Born charges missed their sum rule by over 0.1 e an atom, as a stalled run's can, and it is left out.", "Cell 3 gave no response to a field. As VASP had left it, its gap in r²SCAN is under 0.25 eV, which is too narrow for a finite field.", "Cell 4 gave no response to a field. As VASP had left it, its gap in r²SCAN is under 0.25 eV, which is too narrow for a finite field.", "HSE06's highest filled and lowest empty levels at Γ may be a defect's.", "HSE06's shift is how much further apart it puts the six levels on each side of the gap, on average, than r²SCAN does.", "Tauc's line is fitted to the cells' mean r²SCAN spectrum of independent electrons, raised by HSE06's shift, where α is 100,000 to 400,000 cm⁻¹.", "The cells that have a spectrum have a mean density of 5.196 g/cm³.", "These cells' mean spectrum absorbs at the index's wavelength (α is about 70,000 cm⁻¹), so that figure is the real part."]}, "run_times": ["melt and quench on a learned NEP in LAMMPS, and an anneal on PET-MAD-S 1.6, 6 runs (100 atoms): 1,080 to 1,693 s each on 4 vCPUs (AMD EPYC).", "r²SCAN+rVV10 relaxation in our DFT code, 6 runs (100 atoms): 65 to 102 s each on 8 vCPUs (AMD EPYC).", "r²SCAN optical spectrum and HSE06 levels in our DFT code, 6 runs (100 atoms): 111 to 414 s each on 16 vCPUs (AMD EPYC, Intel Xeon)."]}